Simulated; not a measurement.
{"formula": "YCoAg", "space_group": "Cmcm", "property": "plasma frequency and Fermi velocity", "method": {"name": "r²SCAN", "program": "The DFT code and BoltzTraP2 26.3.1", "known_error": "In our tests on 28 metals, its plasma frequencies missed the measured ones by 13% in the median and were mostly too high, most of all in the magnets Fe and FeSn, at 1.7 and 2.6 times the measured."}, "notes": ["BoltzTraP2 interpolated the bands from 1782 irreducible k-points. The sums over the Fermi surface are at 300 K, without spin–orbit coupling, averaged over magnetic domains. The plasma frequency is Drude's, unscreened. All electrons are taken to have one mean free path λ, which isn't calculated. Correlations that make electrons heavier are left out.", "These are the figures of the magnetic order that is given, and can change much with that order.", "The remaining notes are on the crystal's structure and ground state.", "r²SCAN puts the magnetic metals Cr, Fe and Co too low in energy beside many of their compounds, so one that has been made can seem unstable, most of all where that element is among its competing phases.", "r²SCAN can give a metal moments that are too large, or that the real one lacks, and can choose the wrong order."], "structure": {"cell": {"a": 3.839, "b": 16.215, "c": 3.788}, "sites": [["Y", "4c", 0, 0.102, 0.25], ["Co", "4c", 0, 0.4661, 0.25], ["Ag", "4c", 0, 0.2932, 0.25]], "relaxed_in": "r²SCAN", "starting_structure": "a calculated one from the Alexandria database"}, "values": {"plasma_frequency_eV": 2.62, "rms_fermi_velocity_1e5_m_per_s": 2.91, "resistivity_times_mean_free_path_1e-16_ohm_m2": 22.6, "lowest_plasma_frequency_eV": 2.51, "highest_plasma_frequency_eV": 2.78, "resistivity_times_mean_free_path_along_best_axis_1e-16_ohm_m2": 20.9, "resistivity_times_mean_free_path_along_worst_axis_1e-16_ohm_m2": 25.2}, "ground_state": {"method": "r²SCAN", "program": "dft", "energy_above_hull_meV_per_atom": 76, "magnetic_order": "antiferromagnetic"}, "notes_on_the_results": {"notes": ["The plasma frequency is 2.78 eV along a, 2.55 along b and 2.51 along c, with a root mean square of 2.62. On their own k-mesh, these sums have 0.61 states per eV and atom at the Fermi level.", "The resistivity times λ is 20.9 × 10⁻¹⁶ Ω m² along a, 22.1 along b and 25.2 along c, with a harmonic mean of 22.6."]}, "run_times": {"this_property": ["r²SCAN single point with band energies, 11 runs (12 atoms, 378 k-points, spin-polarised): from 31 s (bands at 92 k-points) to 69 s (bands at 320 k-points) on 16 vCPUs (AMD EPYC), summing to 9.6 min.", "BoltzTraP2, band interpolation and Boltzmann transport, 4 runs (12 atoms, 14 bands): from 4 s (92 irreducible k-points) to 15 s (1,782 irreducible k-points) on 4 vCPUs, summing to 28 s.", "Together these used 2.6 vCPU-hours."]}}